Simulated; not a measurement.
{"formula": "Ba2HoTaO6", "space_group": "I4/m", "property": "Seebeck coefficient against doping and temperature", "of": {"carriers": "electrons"}, "method": {"name": "Boltzmann equation at a constant relaxation time, on HSE06's bands without spin–orbit coupling, as our own script fitted them to its levels and r²SCAN's", "program": "Our DFT code and BoltzTraP2 26.3.1", "known_error": "In our only tests with gaps over 1 eV in r²SCAN, on three oxides and TiCoSb, whose gaps reach 2.2 eV, it fell short of all 14 measured coefficients, typically by a third. Those tests were with spin–orbit coupling."}, "notes": ["BoltzTraP2 interpolated the bands from 445 k-points that symmetry leaves distinct, and misses further points near the edges by about 1 meV.", "Each mass is that of one parabolic band with as many electrons and the same conductivity or Seebeck coefficient.", "The values without an axis are for grains of all orientations side by side.", "While one sign of carrier conducts, the coefficient depends on how the relaxation time changes with energy, and not on its length. The second set of values has scattering in proportion to the density of states, which in doped crystals missed measurements by more, nearly always falling short, and sometimes had the wrong sign.", "Doping only moves the Fermi level in the static crystal's bands, which is crude at 10²¹ per cm³. Phonon drag and polarons are left out, and whether the crystal can be so doped or so heated isn't calculated.", "The remaining notes are on the crystal's structure and ground state.", "Ho is calculated as trivalent, with its 4f electrons held in the core, so their moment and levels are left out. Its PAW file is pslibrary's, regenerated with an added f projector that was set by agreement with VASP.", "The gap in r²SCAN is usually too narrow, but the 4f levels that are left out, above all Pr's and Tb's, can really lie inside a wide gap, and make the real one narrower still.", "With spin–orbit coupling a gap in r²SCAN is usually too narrow, so it needn't be nearer the real one than the gap without.", "The ground state's values with spin–orbit coupling are our DFT code's without it, plus the changes that VASP finds in r²SCAN, since our DFT code can't add it with our PAW files that hold 4f electrons in the core."], "caution": "Some of these results are doubtful; see the notes after them.", "structure": {"cell": {"a": 5.954, "c": 8.454}, "sites": [["Ba", "4d", 0, 0.5, 0.25], ["Ho", "2a", 0, 0, 0], ["Ta", "2b", 0, 0, 0.5], ["O", "4e", 0, 0, 0.2638], ["O", "8h", 0.2423, 0.2856, 0]], "relaxed_in": "r²SCAN", "starting_structure": "a calculated one from the Materials Project"}, "values": {"net_doping_per_cm3": [1e+18, 1e+19, 1e+20, 1e+21], "seebeck_coefficient_microvolt_per_K": {"300 K": [-582, -385, -202, -73], "600 K": [-689, -491, -297, -125], "900 K": [-742, -543, -347, -160]}, "seebeck_coefficient_with_scattering_by_density_of_states_microvolt_per_K": {"300 K": [-510, -314, -137, -48], "600 K": [-620, -423, -234, -94], "900 K": [-687, -489, -295, -130]}, "seebeck_coefficient_by_axis_microvolt_per_K": {"a": {"300 K": [-592, -395, -212, -77], "600 K": [-698, -500, -305, -129], "900 K": [-748, -550, -353, -165]}, "c": {"300 K": [-570, -374, -191, -68], "600 K": [-676, -478, -285, -117], "900 K": [-731, -533, -336, -153]}}, "conductivity_over_relaxation_time_1e18_per_ohm_m_s": {"300 K": [0.045, 0.45, 4.4, 42], "600 K": [0.043, 0.43, 4.3, 41], "900 K": [0.041, 0.41, 4.1, 40]}, "conductivity_over_relaxation_time_by_axis_1e18_per_ohm_m_s": {"a": {"300 K": [0.036, 0.37, 3.7, 38], "600 K": [0.038, 0.38, 3.8, 38], "900 K": [0.037, 0.37, 3.7, 37]}, "c": {"300 K": [0.062, 0.62, 5.9, 48], "600 K": [0.053, 0.53, 5.2, 46], "900 K": [0.048, 0.48, 4.8, 44]}}, "fermi_level_above_the_conduction_band_bottom_eV": {"300 K": [-0.11, -0.05, 0.02, 0.16], "600 K": [-0.27, -0.16, -0.03, 0.15], "900 K": [-0.47, -0.29, -0.1, 0.12]}, "conductivity_mass_in_electron_masses": {"300 K": [0.63, 0.63, 0.64, 0.67], "600 K": [0.66, 0.66, 0.66, 0.69], "900 K": [0.69, 0.69, 0.69, 0.71]}, "seebeck_mass_in_electron_masses": {"300 K": [2.0, 2.0, 2.1, 2.5], "600 K": [2.3, 2.3, 2.3, 2.4], "900 K": [2.3, 2.3, 2.3, 2.2]}, "highest_power_factor_over_relaxation_time_1e10_W_per_m_K2_s": {"300 K": 24, "600 K": 64, "900 K": 100}, "doping_at_that_power_factor_per_cm3": {"300 K": 6e+20, "600 K": 8e+20, "900 K": 1e+21}, "seebeck_coefficient_at_that_power_factor_microvolt_per_K": {"300 K": -100, "600 K": -143, "900 K": -160}, "gap_of_these_bands_eV": 5.06}, "ground_state": {"method": "r²SCAN", "program": "our DFT code", "energy_above_hull_meV_per_atom": 0, "magnetic_order_without_4f_moments": "none"}, "notes_on_the_results": {"notes": ["The bands are r²SCAN's, corrected by a fit to HSE06's own levels at 62 k-points. Near the edges the fit misses a point that is left out of it by about 1 meV, on average.", "The bands have a gap of 5.06 eV, against a gap of 4.08 eV in r²SCAN. The 4f electrons of Ho are held in the core. That leaves out their moments, which would scatter the carriers, and their levels, which may lie in the gap and trap them.", "Within 0.3 eV of their bottom, the conduction bands have minima at Γ (one valley, shared by 2 bands).", "These bands leave out spin–orbit coupling, which our DFT code can't give with the PAW files that we made to hold 4f in the core. It would change the coefficient wherever it splits or moves a band's edge, and may well split the electrons', which several bands share. In VASP's r²SCAN, the bands have a gap of 3.97 eV with it, and a gap of 4.08 eV without.", "The highest power factor is sought among the dopings of 10¹⁷ to 10²¹ per cm³ that give the coefficient the carriers' own sign, and leave the Fermi level within 0.5 eV of the gap. At 900 K it is still rising at one of those limits.", "The remaining notes are on the crystal's structure and ground state.", "The ground state's band edges weren't searched for again with spin–orbit coupling, so its gap with that may be too wide."]}, "run_times": {"this_property": ["Our DFT code, r²SCAN single point with band energies, 3 runs (10 atoms, 4×4×4 k-mesh): from 8 s (bands at 27 k-points) to 13 s (bands at 39 k-points) on 4 vCPUs (AMD EPYC), summing to 31 s.", "Our DFT code, r²SCAN single point with band energies, 2 runs (10 atoms, 4×4×4 k-mesh): 9 s (bands at 202 k-points) and 10 s (bands at 228 k-points) on 16 vCPUs (AMD EPYC).", "Gaussian-process model of a hybrid's correction to the bands, 3 runs: 2 to 4 s each on 4 vCPUs (AMD EPYC), summing to 9 s.", "Our DFT code, HSE06 single point with band energies, 2 runs (10 atoms, 4×4×4 k-mesh, light settings): 3.1 min (bands at 28 k-points) and 3.2 min (bands at 20 k-points) on 16 vCPUs (AMD EPYC).", "BoltzTraP2, band interpolation and Boltzmann transport (10 atoms, 13 bands, 445 irreducible k-points): 8 s on 4 vCPUs (AMD EPYC).", "BoltzTraP2, band interpolation and search for valleys (10 atoms, 13 bands, 445 irreducible k-points): 5 s on 4 vCPUs (AMD EPYC).", "Together these used 1.8 vCPU-hours."]}}